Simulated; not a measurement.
{"formula": "C8H8O2", "space_group": "P-1", "property": "refractive index and optical absorption", "method": {"name": "r²SCAN+rVV10 by independent particles, moved to HSE06's gap, without excitons, local fields, phonons or spin–orbit coupling", "program": "dft", "known_error": "In our tests on three crystals of molecules or rare-gas atoms the refractive index was 6 to 9% too high, partly because their relaxed cells are denser than the measured ones."}, "notes": ["Local fields, which are strong in a molecule or a molecular ion, would lower the index most along its bonds, and can halve the birefringence, though they hardly changed a carbonate's.", "The onsets rest on HSE06's gap, which is too narrow in such crystals, and leave out excitons, which lower a real edge and so take back much of that error, or reverse it. In our two tests, that gap lay 0.3 and 0.4 eV above the measured edge of absorption.", "Coordinates of k are in the reciprocal axes of the conventional cell.", "The remaining notes are on the crystal's structure and ground state.", "In a crystal of molecules, the gap in r²SCAN+rVV10 was typically 35 to 45% narrower than by G₀W₀ in our tests."], "values": {"refractive_index_at_long_wavelengths": 1.78, "electronic_permittivity": 3.15, "refractive_index_at_589_nm": 1.83, "refractive_index_at_589_nm_by_polarisation": {"at 38° from a": 1.51, "at 47° from b": 1.88, "at 45° from b": 2.05}, "birefringence_at_long_wavelengths": 0.466, "birefringence_at_589_nm": 0.537, "abbe_number": 19, "onset_of_direct_absorption_at_1_per_μm_eV": 4.22, "onset_above_band_gap_eV": 0.16, "onset_of_direct_absorption_at_10_per_μm_eV": 4.48, "direct_absorption_at_589_nm_per_μm": 0, "efficiency_of_an_ideal_solar_cell_0.5_μm_thick_by_direct_absorption_percent": 0.0}, "structure": {"cell": {"a": 7.12, "b": 7.224, "c": 7.805, "alpha": 95.94, "beta": 108.78, "gamma": 118.36}, "sites": [["C", "2i", 0.0841, 0.3862, 0.1583], ["C", "2i", 0.1653, 0.3133, 0.3244], ["C", "2i", 0.1892, 0.1326, 0.2985], ["C", "2i", 0.2185, 0.4235, 0.5076], ["C", "2i", 0.2634, 0.063, 0.4506], ["C", "2i", 0.2909, 0.3539, 0.6604], ["C", "2i", 0.3139, 0.1728, 0.6329], ["C", "2i", 0.3912, 0.0958, 0.7923], ["H", "2i", 0.105, 0.7287, 0.9301], ["H", "2i", 0.1141, 0.5494, 0.2047], ["H", "2i", 0.1515, 0.0476, 0.1574], ["H", "2i", 0.1747, 0.3908, 0.0678], ["H", "2i", 0.2072, 0.5678, 0.5313], ["H", "2i", 0.2838, 0.9242, 0.4305], ["H", "2i", 0.3332, 0.441, 0.8021], ["H", "2i", 0.4821, 0.1405, 0.0595], ["O", "2i", 0.4249, 0.9435, 0.7734], ["O", "2i", 0.4242, 0.2017, 0.9581]], "relaxed_in": "r²SCAN+rVV10", "starting_structure": "a measured one from the Crystallography Open Database"}, "ground_state": {"method": "r²SCAN+rVV10", "program": "dft", "energy_above_hull_meV_per_atom": 134, "magnetic_order": "none"}, "notes_on_the_results": {"notes": ["Every transition is moved up by 0.73 eV, which makes the least direct gap 4.18 eV, as in HSE06. The band gap in HSE06 is 4.06 eV, and without phonons nothing is absorbed between the two.", "The transition across r²SCAN+rVV10's least direct gap, at a point near k = (0.14, −0.19, 0.4), is weak: its Kane energy 2|p|²/m is 0.09 eV, as a mean over polarisations. The first transition at that point whose mean Kane energy is 1 eV or more lies 0.35 eV higher.", "Some polarisation reaches 1 per μm at 4.18 eV, and at 4.50 eV all of them do, a spread of 0.32 eV. The first polarisation lies along b and the last at 22° from a, 81° apart.", "Up to 11 eV, the mean ε₂, smoothed by 0.1 eV, has peaks of 5.7 at 5.0 eV, 3.4 at 6.3 eV, 0.79 at 8.1 eV and 1.2 at 9.3 eV.", "The remaining notes are on the crystal's structure and ground state.", "Its volume ends 6% smaller than in the measured structure from which it began. The calculation leaves out thermal and zero-point expansion."]}, "run_times": {"this_property": ["HSE06 single point with band energies (36 atoms, 3×3×3 k-mesh, bands at 9 k-points): 22 s on 16 vCPUs (AMD EPYC).", "r²SCAN+rVV10 single point with independent-particle optics (36 atoms, 4×4×4 k-mesh, 134 bands, k·p interpolation between the k-points): 44 s on 16 vCPUs (AMD EPYC).", "r²SCAN+rVV10 single point with independent-particle optics (36 atoms, 4×4×4 k-mesh, 1 k-point for the optics, 50 empty bands): 20 s on 16 vCPUs (AMD EPYC).", "Together these used 23 vCPU-minutes."]}}